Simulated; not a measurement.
{"formula": "Ba2Mg6Ag3", "space_group": "P-62m", "property": "optical response and colour of a metal", "method": {"name": "r²SCAN", "program": "dft", "known_error": "In our tests on 21 metals, its reflectance near 633 nm missed the measured one by 4 percentage points in the median, but by 19 to 28 in copper, TiN and AuAl₂, and in an earlier test by 38 in VN."}, "notes": ["The spectrum is that of independent particles, without local fields or spin–orbit coupling. The free electrons' damping isn't calculated, but taken as 0.1 eV. The transitions between bands are smeared by 0.1 eV, and their lifetimes, which would smooth peaks and dips, are left out.", "A reflectance is a flat surface's at normal incidence, and the colour is that of its mirror reflection in daylight. They and ε are means over polarisations. The film is free-standing and has that mean ε, and the sunlight is AM1.5G. The sphere is far smaller than the wavelength, and a value for a range is a mean over photon energy. The dip is the lowest clear local minimum from 390 to 750 nm, and its place is only rough.", "r²SCAN puts the filled d bands of Ag too high, so any transitions from them begin too low, in a true metal by some tenths of an eV.", "The lowest plasmon is taken as the first energy at which ε₁ rises through zero with an ε₂ under 2, or under 5 if that zero is sharp. The strongest peak of energy loss can lie far higher. Over 8 eV ε₁ often grazes zero, so the plasmon can be many eV wide, and another zero could have counted. Its energy hasn't been tested against measurement."], "structure": {"cell": {"a": 8.687, "c": 4.693}, "sites": [["Ba", "2c", "1/3", "2/3", 0], ["Mg", "3f", 0.2005, 0, 0], ["Mg", "3g", 0.724, 0, 0.5], ["Ag", "3g", 0.3794, 0, 0.5]], "relaxed_in": "r²SCAN", "starting_structure": "a calculated one from the Alexandria database"}, "values": {"unscreened_plasma_energy_of_free_electrons_eV": 3.93, "least_unscreened_plasma_energy_over_polarisations_eV": 3.49, "polarisation_of_plasmon_and_onset": "along c", "lowest_plasmon_eV": 8.03, "interband_onset_eV": null, "reflectance_percent": {"450 nm": 75, "550 nm": 72, "633 nm": 75, "650 nm": 77}, "permittivity_at_633_nm": {"ε1": -13, "ε2": 9.1}, "dip_in_reflectance": {"wavelength_nm": 570, "reflectance_percent": 71}, "interband_ε2": {"0.5 eV": 96, "0.75 eV": 52, "1 eV": 37, "1.25 eV": 28, "1.5 eV": 18, "2 eV": 8.8, "3 eV": 3.8, "5 eV": 2.0}, "plasmonic_quality_−ε1/ε2_at_633_nm": 1.4, "colour_CIELAB": {"L*": 88, "a*": 1, "b*": -1, "C*": 1}, "sunlight_absorbed_by_an_opaque_piece_percent": 24, "daylight_through_a_10_nm_film_percent": 37, "width_of_hyperbolic_range_eV": 0.0, "absorption_of_a_small_sphere_in_water_um2_per_um3": {"400 to 700 nm": 27, "700 to 1350 nm": 3.4}, "mean_interband_ε2_from_800_to_2500_nm": 41}, "ground_state": {"method": "r²SCAN", "program": "dft", "energy_above_hull_meV_per_atom": 87, "magnetic_order": "none"}, "notes_on_the_results": {"notes": ["The free electrons' plasma energy is 3.93 eV (3.5 across c and 4.7 along c). The plasmon is given for light polarised along c, where the crystal conducts best. With the transitions between bands, the lowest plasmon lies at 8.03 eV, where that polarisation's ε₁ rises through zero and ε₂, with the free electrons' part, is 0.81.", "Up to 8 eV, the mean ε₂ of the transitions between bands has a local peak of 3.1 at 5.4 eV. For light polarised along c, the ε₂ of the transitions between bands is already over 1 at 0.3 eV, the lowest energy that is looked at, so no onset is given. A clear window, in which it stays under 1 just above the plasmon, is looked for only where the plasmon lies under 5 eV.", "At 633 nm, depending on the polarisation, it reflects 73% across c and 81% along c, a contrast of 8 points.", "Between 0.5 and 5 eV, a small sphere of it in water absorbs with its most prominent peak at 4.40 eV, where its cross-section for each volume is 162 μm² per μm³ and ε is −2.8 + 2.4i for the polarisation that absorbs most. The sphere's plasmon needs ε₁ near −3.5 and a small ε₂."]}, "run_times": {"this_property": ["r²SCAN single point with independent-particle optics (11 atoms, 225 k-points, 165 bands, k·p interpolation between the k-points): 2.6 min on 4 vCPUs (Intel Xeon)."]}}